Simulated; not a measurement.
{"formula": "ZnInAsTe", "space_group": "R3m", "property": "point defect", "of": {"defect": "As vacancy"}, "method": {"name": "r²SCAN+rVV10 supercell at one k-point, searched from several starting structures in PBEsol, corrected for its size, and set against HSE06's band edges", "program": "VASP 6.6.1, with our DFT code for the band edges and the permittivity, and pydefect 0.10.1 for the correction", "known_error": "Seven anion vacancies' levels were 0.6 eV from measured ones on average; formation energies were 0.5 eV off for Schottky and Frenkel pairs, nearly all in halides, and a like calculation of neutral oxygen vacancies was 0.8 eV off."}, "notes": ["Charges from +3 to −3 were calculated, in a supercell of 48 atoms whose images lie 11.4 Å apart. There, at one mean-value k-point, away from Γ, VASP relaxed 19 defect structures with PBEsol, and then, with r²SCAN+rVV10, the best at each charge that the defect held. A relaxation stops, often at its first step in the second functional, once it is predicted to gain under 4 meV more in the first or 8 meV in the second, and that gain is counted. One that runs out of steps may have up to 50 meV left. The size correction (after Kumagai and Oba) uses a static permittivity of 12.9.", "The remaining notes are on the crystal's structure and ground state.", "Without spin–orbit coupling, a narrow gap in r²SCAN+rVV10 of a compound of Sb, Te, Hg or Tl can be too wide as well as too narrow.", "With spin–orbit coupling a gap in r²SCAN+rVV10 is usually too narrow, so it needn't be nearer the real one than the gap without."], "caution": "Some of these results are doubtful; see the notes after them.", "values": {"host_band_gap_eV": 1.01, "stable_charges": [1, -1], "further_charges_may_be_stable": true, "transition_levels": [{"charges": "+1/-1", "above_valence_band_eV": 0.58, "below_conduction_band_eV": 0.43}], "formation_energy_with_fermi_level_at_valence_band_top_eV": {"+3": 1.59, "+2": 2.03, "+1": 1.5, "0": 2.26, "-1": 2.66, "-2": 4.2, "-3": 5.6}, "formation_energy_with_fermi_level_in_mid_gap_eV": 2.01, "growth_for_these_energies": {"favours_the_defect": "most", "chemical_potentials_from_elements_at_0_K_eV": {"As": -0.72}, "in_equilibrium_with": ["the phases into which the crystal would decompose, in its place", "elemental In", "solid InAs from the Materials Project"]}, "opposite_growth": {"chemical_potentials_from_elements_at_0_K_eV": {"As": 0.0}, "in_equilibrium_with": ["the phases into which the crystal would decompose, in its place", "elemental As"], "adds_to_formation_energy_eV": 0.72}, "capture_of_a_carrier": {"charge_before": 0, "captures": "electron", "zero_phonon_line_eV": 0.61, "relaxation_energy_eV": 0.21, "mean_phonon_energy_meV": 15, "huang_rhys_factor": 14.7, "classical_barrier_to_nonradiative_capture_eV": 0.19, "emission_peak_if_radiative_eV": 0.4, "emission_width_at_300_K_eV": 0.25}}, "structure": {"cell": {"a": 4.303, "c": 21.095}, "sites": [["Zn", "3a", 0, 0, 0], ["In", "3a", 0, 0, 0.4875], ["As", "3a", 0, 0, 0.1149], ["Te", "3a", 0, 0, 0.6227]], "relaxed_in": "r²SCAN+rVV10", "starting_structure": "a calculated one, made by putting other elements into a structure from the Materials Project or the Crystallography Open Database and relaxing it with the learned potential PET-OMat"}, "ground_state": {"method": "r²SCAN+rVV10", "program": "our DFT code", "energy_above_hull_meV_per_atom": 10, "magnetic_order": "none"}, "notes_on_the_results": {"notes": ["Aligned by the mean electrostatic potential, HSE06's valence-band top lies 0.20 eV below r²SCAN+rVV10's, and its conduction-band bottom 0.16 eV above r²SCAN+rVV10's, whose gap is 0.66 eV with the supercell's settings. These values leave out spin–orbit coupling, which narrows the ground state's gap by 0.19 eV. Unless it is said below, a deep level stays put while those edges move, so its depth changes by that edge's shift.", "The level (+1/−1) takes more than one electron at once (negative U), and there the charge 0 lies 0.18 eV higher.", "At a charge of +1, its nearest Zn (at first 2.42 Å away) moves about 0.65 Å outwards, and its 3 nearest In (at first 2.62 Å away) move by up to 0.6 Å outwards and 0.5 Å inwards. At a charge of −1, one In atom nearby moves 1.0 Å towards the site, and then has 2 As at 2.85 Å, 1 Te at 2.97 Å and 2 In at 3.03 Å, while 2 other In atoms move 0.5 Å towards the site.", "At a charge of +3 it or the atoms near it can rearrange, but the best such structure that was found misses being stable by 0.10 eV where it comes nearest: its nearest Zn (at first 2.42 Å away) moves about 0.7 Å outwards, and its 3 nearest In (at first 2.62 Å away) move about 0.6 Å outwards.", "These energies put the crystal 10 meV per atom above its competing phases of other formulas, which is within the functional's error, so it is taken as level with them, which narrows the chemical potentials' range or fixes them.", "At a charge of 0 the defect can capture an electron from the conduction-band bottom, which frees 0.61 eV. The atoms then move, by 3.5 amu^½ Å in mass-weighted distance, and give 0.21 eV to phonons, so the emission peaks at 0.40 eV. Of that relaxation, 0.03 eV is the correction for the cell's size, mostly for the ions' polarisation beyond it. The motion and its forces are only those within the cell. By the forces that set off that motion, the phonons' mean energy is 15 meV, and so the Huang–Rhys factor is 15. That makes the band 0.13 eV wide at half its height in the cold, and 0.25 eV at 300 K. The two states' parabolas cross 0.19 eV up, which is the classical barrier to capture without light. Any error in HSE06's gap passes into these energies. This capture is at the level (0/−1), 0.40 eV above the valence-band top and 0.61 eV below the conduction-band bottom. That isn't among the levels above, since the state at a charge of 0 misses being stable by 0.18 eV where it comes nearest. In that state, with one unpaired electron and 43% of the atoms' spin on two In, its nearest Zn (at first 2.42 Å away) moves about 0.6 Å outwards, and its 3 nearest In (at first 2.62 Å away) move by 0.3 to 0.7 Å inwards. Stiff modes rule the phonons' mean energy, so the Huang–Rhys factor is a lower bound. In our tests in GaN, this method's emission peaks were 0.15 to 0.9 eV too low.", "With the Fermi level at the valence-band top, Te on As's site and a distant vacancy of Te together cost 0.8 eV less, so there this vacancy may turn into such a pair.", "At a charge of +2, where it isn't stable, the last carriers may be the band's own, which only so small a cell holds near the defect. Only the nearest neighbours are listed, so longer bonds may be left out."]}, "run_times": {"this_property": ["Our DFT code, r²SCAN single point, 2 runs (4 atoms): 5 s (108 k-points) and 6 s (392 k-points) on 4 vCPUs.", "Our DFT code, r²SCAN single point with band energies, 5 runs (4 atoms, 196 k-points): from 7 s (bands at 4 k-points) to 19 s (bands at 150 k-points) on 4 vCPUs, summing to 52 s.", "Our DFT code, HSE06 single point with band energies (4 atoms, 196 k-points, bands at 2 k-points): 53 s on 16 vCPUs (AMD EPYC).", "Our DFT code, r²SCAN DFPT Γ-point phonons, permittivity and Born charges with their ground state (4 atoms, 392 k-points, further k-points of its own for the field's response): 73 s on 16 vCPUs (AMD EPYC).", "pydefect, finite-size charge corrections, 24 runs: 2 to 3 s each on 4 vCPUs, summing to 50 s.", "Its runs, timed or not, include those on the perfect crystal, and any on an element, but not those behind its hull of competing phases."]}}